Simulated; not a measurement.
{"formula": "GaN", "crystal": "GaN", "space_group": "P6_3mc", "property": "how much a point defect lowers the lattice thermal conductivity", "of": {"defect": "Y on Ga's site", "site": "2b (0.3333, 0.6667, 0)", "charge": 0, "unpaired_electrons": 0, "guest's_distance_from_that_site_in_r²SCAN_Å": 0.05, "masses_amu": {"Y": 88.9, "Ga": 69.7}, "1e20_per_cm3_as_percent_of_the_atoms": 0.11}, "series": ["Defects on Ga's site in GaN, at a charge of 0, as scatterers of heat", "Y on Ga's site in GaN, at each charge, as a scatterer of heat", "Y on Ga's site in different crystals, at a charge of 0, as a scatterer of heat"], "method": {"programs": "VASP 6.6.1 for the forces, phono3py 4.13 for three-phonon scattering and the Boltzmann equation, FourPhonon 1.3 for four-phonon scattering, and our own scripts for the sum over the three lowest branches, isotope scattering (by Tamura's formula), relaxations, force constants and T-matrix", "steps": ["The defect's spin and starting structure were taken from a separate search of ours in VASP, among several structures. By that search's energies in r²SCAN, set against HSE06's band edges, this is its stable charge for Fermi levels from 0 to 3.21 eV above the valence-band top, in a gap of 3.21 eV.", "It was relaxed in r²SCAN in supercells of 72 and 192 sites, and from r²SCAN's structure in HSE06 and in PBEsol in 72, each at that method's own lattice constants. Since one k-point can distort a defect in the small supercell, r²SCAN relaxed it there with 3 symmetric ones, and the force that one alone then leaves was taken out of the other two methods' relaxations. Its distances and stretching constants are given for the large supercell in r²SCAN, and for the small one in the other two.", "In each of those, force constants were calculated for the guest and its first neighbours, and for any far-moved or spin-bearing atoms and their neighbours, by moves of ±0.02 Å, with symmetry used for equivalent atoms. In r²SCAN's small supercell that was done for the nearest 18 atoms, out to about the second neighbours, and every method takes the outer ones' part from there. HSE06 and PBEsol take the change from the small supercell to the large one from r²SCAN. Further out, to about 9 Å, the change in the force constants comes from the defect's strain and the pure crystal's third-order constants.", "Each phonon's rate of scattering is the T-matrix's, which holds to all orders for one defect in an endless crystal (after Mingo and others, 2010). It's averaged over the defect's orientations, multiplied by the concentration, and added to the phonon's other rates. A rate that is given for a frequency is a weighted mean over the phonons within about 12% of it, each scaled to it as the fourth power (or within about 20% and as the square, for the pure crystal's). So near a sharp resonance it can be far from the rate at that very frequency. Mass and bonds interfere, so their separate parts don't add up to the whole. A resonance here is a frequency at which one scattering channel's phase shift rises through an odd multiple of π/2, where that channel scatters as strongly as it can. It may be sharp or very broad, and is counted only if the shift goes on by at least 0.1π before it falls back. The shifts are found with the crystal's spectrum smoothed over about 0.2% of its highest frequency, so a resonance that needs a sharper feature of that spectrum, such as a flat band's edge, isn't counted. In 200 tests on coarser grids of frequencies and wavevectors, 96% gave the same result within 3%. In the others the lowest resonance moved by up to 60%, or was found on only one grid.", "The pure crystal was relaxed in each method, at 0 K and with no thermal expansion. HSE06's was relaxed in r²SCAN with the hybrid's change in the forces and stress added, as found in a supercell of 72 atoms.", "Its harmonic force constants come from moving each atom by ±0.02 Å, in r²SCAN in a supercell of 192 atoms. HSE06's and PBEsol's are those, plus the method's own difference from r²SCAN in 72 atoms. Each supercell has one k-point, away from Γ, and a cutoff of 420 eV. The dipoles' long-range part has VASP's Born charges in PBEsol, and the electronic permittivity in r²SCAN from our DFT code. It's multiplied by 1.05 in HSE06 and 0.91 in PBEsol, as fitted to their distant force constants.", "Its third- and fourth-order constants were fitted to the forces in small, randomly shaken supercells, in r²SCAN and in PBEsol. HSE06 has no fit of its own. It takes r²SCAN's, with the third order multiplied by 0.99, the ratio of the two methods' cubic forces in one shaken supercell.", "The conductivity is the lattice's alone, with three-phonon, four-phonon and natural isotope scattering, and is a mean over directions unless one is named. Relaxation times were summed over a mesh of 10,935 wavevectors, except in the three lowest branches, which our own script summed over 6,000 distinct ones that crowd towards Γ. There the three- and four-phonon rates are interpolated, with the three-phonon ones near Γ calculated on meshes two and four times as fine. For longer waves than were calculated, both are taken to fall as the square of the frequency. What the full solution of the Boltzmann equation adds to the relaxation times' result was taken from a mesh of 2,025 wavevectors, and the tunnelling between branches was added."], "known_error": "This method missed our pass mark against measurements at 300 K. For 11 impurities that give few free carriers, r²SCAN's added thermal resistivity is typically off by a factor of 1.6, either way, where the mark was 1.5. The worst three are off by 2.5 to 3, and the conductivity itself typically by 22%. Of 21 pairs of their samples that differ clearly, 15 are in the right order. A twelfth impurity gave no result. The change in the force constants is cut off beyond the nearest atoms, in every method alike. Against r²SCAN's own forces for a frozen sound wave, on ten dopants, that put the bonds' part of the scattering off by about 10% in the middle of the acoustic band, and by a typical factor of 1.5 (2.7 at worst) at the lowest frequencies tested, either way. Against published calculations of 12 defects, r²SCAN's added resistivity is within 40% for nine. For three shallow dopants it's about two to four times smaller than theirs, which we haven't explained."}, "results": {"r²SCAN": {"mean_conductivity_at_300_K_W_per_m_K": {"pure": 236, "1e17 per cm³": 236, "1e18 per cm³": 232, "1e19 per cm³": 204, "1e20 per cm³": 121, "1e21 per cm³": 41.7}, "defects_per_cm3_that_lower_it_by": {"a tenth": 6.6e+18, "half": 1.1e+20}, "with_1e20_defects_per_cm3": {"fall_at_300_K_percent": 49, "added_thermal_resistivity_at_300_K_m_K_per_kW": 4.1, "conductivity_at_300_K_with_part_of_the_scattering_W_per_m_K": {"the change of mass alone": 211, "the change of the bonds alone": 129}, "other_conductivities_W_per_m_K": {"across c, at 300 K": {"pure": 234, "with_defects": 121}, "along c, at 300 K": {"pure": 241, "with_defects": 119}, "at 200 K": {"pure": 388, "with_defects": 163}, "at 400 K": {"pure": 169, "with_defects": 97.1}, "at 600 K": {"pure": 106, "with_defects": 70.2}, "with boundaries that limit free paths to 20 nm, at 300 K": {"pure": 21.3, "with_defects": 17.6}, "with boundaries that limit free paths to 100 nm, at 300 K": {"pure": 61.5, "with_defects": 40.7}, "with boundaries that limit free paths to 1000 nm, at 300 K": {"pure": 147, "with_defects": 75.4}}, "below_which_half_of_the_heat_is_carried_by_relaxation_times_at_300_K": {"frequency_THz": {"pure": 3.5}, "free_path_nm": {"pure": 350}}, "mean_scattering_rates_of_phonons_at_300_K_per_ns": {"1 THz": {"by_the_defects": 0.19, "by_their_mass_alone": 0.0035, "by_their_bonds_alone": 0.18, "in_the_pure_crystal": 1.3}, "1.5 THz": {"by_the_defects": 1.1, "by_their_mass_alone": 0.019, "by_their_bonds_alone": 0.99, "in_the_pure_crystal": 2.2}, "2 THz": {"by_the_defects": 4.8, "by_their_mass_alone": 0.067, "by_their_bonds_alone": 3.8, "in_the_pure_crystal": 3.9}, "3 THz": {"by_the_defects": 92, "by_their_mass_alone": 0.49, "by_their_bonds_alone": 49, "in_the_pure_crystal": 12}, "4 THz": {"by_the_defects": 86, "by_their_mass_alone": 3.7, "by_their_bonds_alone": 87, "in_the_pure_crystal": 30}, "6 THz": {"by_the_defects": 27, "by_their_mass_alone": 7.0, "by_their_bonds_alone": 22, "in_the_pure_crystal": 27}}}, "lowest_resonance": {"frequency_THz": 3.2}, "the_guest's_neighbours": [{"to": "3 N", "distance_Å": 2.18, "stretching_constant_eV_per_Å2": 10.8}, {"to": "1 N", "distance_Å": 2.2, "stretching_constant_eV_per_Å2": 9.4}], "Ga's_neighbours_in_the_pure_crystal": [{"to": "4 N", "distance_Å": 1.95, "stretching_constant_eV_per_Å2": 8.2}], "principal_stiffnesses_against_moving_that_atom_alone_eV_per_Å2": {"Y": [17.9, 21.4, 21.4], "Ga in the pure crystal": [18.7, 19.2, 19.2]}}, "HSE06": {"mean_conductivity_at_300_K_W_per_m_K": {"pure": 234, "1e17 per cm³": 234, "1e18 per cm³": 230, "1e19 per cm³": 204, "1e20 per cm³": 122, "1e21 per cm³": 43.6}, "defects_per_cm3_that_lower_it_by": {"a tenth": 7e+18, "half": 1.1e+20}, "with_1e20_defects_per_cm3": {"fall_at_300_K_percent": 48, "added_thermal_resistivity_at_300_K_m_K_per_kW": 3.9, "conductivity_at_300_K_with_part_of_the_scattering_W_per_m_K": {"the change of mass alone": 211, "the change of the bonds alone": 131}, "other_conductivities_W_per_m_K": {"across c, at 300 K": {"pure": 235, "with_defects": 124}, "along c, at 300 K": {"pure": 234, "with_defects": 119}, "at 200 K": {"pure": 390, "with_defects": 168}, "at 400 K": {"pure": 167, "with_defects": 97.6}, "at 600 K": {"pure": 104, "with_defects": 69.9}, "with boundaries that limit free paths to 20 nm, at 300 K": {"pure": 21.5, "with_defects": 17.7}, "with boundaries that limit free paths to 100 nm, at 300 K": {"pure": 60.9, "with_defects": 40.4}, "with boundaries that limit free paths to 1000 nm, at 300 K": {"pure": 144, "with_defects": 74.4}}, "below_which_half_of_the_heat_is_carried_by_relaxation_times_at_300_K": {"frequency_THz": {"pure": 3.4}, "free_path_nm": {"pure": 370}}, "mean_scattering_rates_of_phonons_at_300_K_per_ns": {"1 THz": {"by_the_defects": 0.18, "by_their_mass_alone": 0.0034, "by_their_bonds_alone": 0.17, "in_the_pure_crystal": 1.2}, "1.5 THz": {"by_the_defects": 1.1, "by_their_mass_alone": 0.018, "by_their_bonds_alone": 0.94, "in_the_pure_crystal": 2.1}, "2 THz": {"by_the_defects": 4.4, "by_their_mass_alone": 0.064, "by_their_bonds_alone": 3.6, "in_the_pure_crystal": 3.9}, "3 THz": {"by_the_defects": 81, "by_their_mass_alone": 0.46, "by_their_bonds_alone": 43, "in_the_pure_crystal": 12}, "4 THz": {"by_the_defects": 93, "by_their_mass_alone": 3.3, "by_their_bonds_alone": 91, "in_the_pure_crystal": 30}, "6 THz": {"by_the_defects": 29, "by_their_mass_alone": 7.4, "by_their_bonds_alone": 23, "in_the_pure_crystal": 29}}}, "lowest_resonance": {"frequency_THz": 3.3}, "the_guest's_neighbours": [{"to": "3 N", "distance_Å": 2.16, "stretching_constant_eV_per_Å2": 11.5}, {"to": "1 N", "distance_Å": 2.19, "stretching_constant_eV_per_Å2": 9.6}], "Ga's_neighbours_in_the_pure_crystal": [{"to": "3 N", "distance_Å": 1.94, "stretching_constant_eV_per_Å2": 8.1}, {"to": "1 N", "distance_Å": 1.95, "stretching_constant_eV_per_Å2": 7.6}], "principal_stiffnesses_against_moving_that_atom_alone_eV_per_Å2": {"Y": [18.3, 22.0, 22.0], "Ga in the pure crystal": [18.4, 19.4, 19.4]}}, "PBEsol": {"mean_conductivity_at_300_K_W_per_m_K": {"pure": 221, "1e17 per cm³": 220, "1e18 per cm³": 217, "1e19 per cm³": 193, "1e20 per cm³": 117, "1e21 per cm³": 41.3}, "defects_per_cm3_that_lower_it_by": {"a tenth": 7.4e+18, "half": 1.2e+20}, "with_1e20_defects_per_cm3": {"fall_at_300_K_percent": 47, "added_thermal_resistivity_at_300_K_m_K_per_kW": 4.0, "conductivity_at_300_K_with_part_of_the_scattering_W_per_m_K": {"the change of mass alone": 199, "the change of the bonds alone": 125}, "other_conductivities_W_per_m_K": {"across c, at 300 K": {"pure": 220, "with_defects": 118}, "along c, at 300 K": {"pure": 223, "with_defects": 115}, "at 200 K": {"pure": 367, "with_defects": 160}, "at 400 K": {"pure": 157, "with_defects": 93.3}, "at 600 K": {"pure": 97.0, "with_defects": 66.3}, "with boundaries that limit free paths to 20 nm, at 300 K": {"pure": 20.6, "with_defects": 17.1}, "with boundaries that limit free paths to 100 nm, at 300 K": {"pure": 58.6, "with_defects": 39.4}, "with boundaries that limit free paths to 1000 nm, at 300 K": {"pure": 138, "with_defects": 72.9}}, "below_which_half_of_the_heat_is_carried_by_relaxation_times_at_300_K": {"frequency_THz": {"pure": 3.4}, "free_path_nm": {"pure": 350}}, "mean_scattering_rates_of_phonons_at_300_K_per_ns": {"1 THz": {"by_the_defects": 0.2, "by_their_mass_alone": 0.0038, "by_their_bonds_alone": 0.18, "in_the_pure_crystal": 1.3}, "1.5 THz": {"by_the_defects": 1.2, "by_their_mass_alone": 0.021, "by_their_bonds_alone": 1.0, "in_the_pure_crystal": 2.4}, "2 THz": {"by_the_defects": 5.1, "by_their_mass_alone": 0.073, "by_their_bonds_alone": 4.0, "in_the_pure_crystal": 4.1}, "3 THz": {"by_the_defects": 99, "by_their_mass_alone": 0.56, "by_their_bonds_alone": 55, "in_the_pure_crystal": 13}, "4 THz": {"by_the_defects": 71, "by_their_mass_alone": 4.6, "by_their_bonds_alone": 73, "in_the_pure_crystal": 33}, "6 THz": {"by_the_defects": 24, "by_their_mass_alone": 6.4, "by_their_bonds_alone": 18, "in_the_pure_crystal": 29}}}, "lowest_resonance": {"frequency_THz": 3.1}, "the_guest's_neighbours": [{"to": "3 N", "distance_Å": 2.16, "stretching_constant_eV_per_Å2": 11.2}, {"to": "1 N", "distance_Å": 2.19, "stretching_constant_eV_per_Å2": 9.6}], "Ga's_neighbours_in_the_pure_crystal": [{"to": "4 N", "distance_Å": 1.95, "stretching_constant_eV_per_Å2": 7.9}], "principal_stiffnesses_against_moving_that_atom_alone_eV_per_Å2": {"Y": [17.7, 21.0, 21.0], "Ga in the pure crystal": [17.7, 18.4, 18.4]}}}, "agreement": "At 300 K, 1e20 of these defects per cm³ lower the mean conductivity by 49% in r²SCAN, 48% in HSE06 and 47% in PBEsol. So the methods agree closely on the added resistivity, whose largest value is 1.04 times the smallest. Beside that of the Ga that it replaces, the guest's mean stiffness is 6% higher in r²SCAN, 9% higher in HSE06 and 9% higher in PBEsol. In every method the change of the bonds alone scatters more than that of mass. The lowest resonance is at 3.2 THz in r²SCAN, 3.3 THz in HSE06 and 3.1 THz in PBEsol.", "structure": {"host": {"cell_in_Å": {"r²SCAN": {"a": 3.189, "c": 5.193}, "HSE06": {"a": 3.184, "c": 5.18}, "PBEsol": {"a": 3.181, "c": 5.182}}, "sites_in_r²SCAN": [["Ga", "2b", 0.3333, 0.6667, 0.0], ["N", "2b", 0.3333, 0.6667, 0.3768]], "starting_structure": "a calculated one from the Materials Project"}, "the_guest's_place_in_r²SCAN_as_fractions_of_the_cell": [0.332, 0.666, 0.99], "nearby_atoms_in_r²SCAN_in_Å_from_the_guest_with_x_along_a_and_y_in_the_plane_of_a_and_b": [["Y", 0.0, 0.0, 0.0], ["N", -1.79, -1.03, -0.66], ["N", 1.8, -1.03, -0.66], ["N", 0.0, 2.07, -0.66], ["N", 0.0, 0.0, 2.2], ["N", 0.0, 0.0, -3.12], ["Ga", 1.65, -0.95, -2.58], ["Ga", 0.0, 1.9, -2.58], ["Ga", -1.65, -0.95, -2.58], ["Ga", -1.61, 2.82, 0.05], ["Ga", 1.64, -2.8, 0.05], ["Ga", 3.25, -0.01, 0.05], ["Ga", 1.62, 2.82, 0.05], ["Ga", -3.25, -0.01, 0.05], ["Ga", -1.63, -2.81, 0.05], ["Ga", 1.61, -0.93, 2.7], ["Ga", 0.0, 1.86, 2.7], ["Ga", -1.61, -0.93, 2.7]]}, "notes": {"on all the methods": ["These values are for this defect alone, spread at random, with no clusters or precipitates. The higher concentrations may be far more than the crystal can dissolve.", "Spin–orbit coupling is left out.", "In r²SCAN, the added resistivity at 1e20 per cm³ changes by 1.6% without the finest mesh of wavevectors, by relaxation times, and by 3.8% if the second neighbours' own force constants come from the strain alone.", "In the small supercell, one k-point leaves a force of up to 0.14 eV/Å in r²SCAN on the structure that was relaxed with several. So the defect feels its periodic images strongly there, and the other methods' differences from r²SCAN are less sure.", "The pure crystal's own force constants and scattering rates were calculated once beforehand, in 599 core-hours, which the runs below leave out."]}, "run_times": ["r²SCAN relaxation in VASP, 2 runs (72 to 192 atoms): 1,055 to 3,724 s each on 32 vCPUs (AMD EPYC).", "r²SCAN relaxation in VASP (72 atoms): 150 s on 16 vCPUs (AMD EPYC).", "r²SCAN force constants in VASP, 2 runs (72 atoms): 1,240 to 1,641 s each on 16 vCPUs (Intel Xeon).", "the change in the force constants, and the supercell's stability, 4 runs: 2 s each on 4 vCPUs (AMD EPYC, Intel Xeon).", "r²SCAN force constants in VASP, 3 runs (192 atoms): 2,815 to 5,341 s each on 32 vCPUs (AMD EPYC).", "the T-matrix, and the Boltzmann equation in phono3py, 3 runs: 231 to 297 s each on 16 vCPUs (AMD EPYC, Intel Xeon).", "the scattering's phase shifts, for any resonances, 3 runs: 70 to 91 s each on 16 vCPUs (AMD EPYC).", "HSE06 relaxation in VASP (72 atoms): 804 s on 32 vCPUs (AMD EPYC).", "HSE06 force constants in VASP, 3 runs (72 atoms): 1,353 to 2,244 s each on 32 vCPUs (AMD EPYC, Intel Xeon).", "PBEsol relaxation in VASP (72 atoms): 118 s on 16 vCPUs (Intel Xeon).", "PBEsol force constants in VASP (72 atoms): 666 s on 16 vCPUs (Intel Xeon)."]}